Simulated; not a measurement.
{"formula": "PdCu2Au6", "space_group": "C2/m", "property": "electric field gradients and quadrupole couplings", "method": {"name": "r²SCAN", "program": "our DFT code", "known_error": "These runs use's own PAW data, which differ from the ground state's."}, "notes": ["The gradients are for atoms at rest. Vzz is the tensor's principal value of largest size. A coupling is the size of eQVzz/h, for the isotope's tabulated quadrupole moment Q (Stone, IAEA, INDC(NDS)-0833, 2021). A site's number counts its element's sites in the structure's order.", "Spin–orbit coupling is left out, which can move the gradients at and beside Au. In our tests it moved some heavy elements' by next to nothing, and Bi's in Bi₂Se₃ by over half."], "caution": "Some of these results are doubtful; see the notes after them.", "structure": {"cell": {"a": 9.054, "b": 4.028, "c": 8.455, "beta": 111.68}, "sites": [["Pd", "2a", 0, 0, 0], ["Cu", "4i", 0.3419, 0, 0.4436], ["Au", "4i", 0.0209, 0, 0.3474], ["Au", "4i", 0.3183, 0, 0.7602], ["Au", "4i", 0.3386, 0, 0.1163]], "relaxed_in": "r²SCAN", "starting_structure": "a calculated one from the Alexandria database"}, "values": {"sites": {"Pd": {"Vzz_1e21_V_per_m2": -0.46, "asymmetry": 0.9, "isotope": "105Pd", "quadrupole_coupling_size_MHz": 7.4, "highest_NQR_line_MHz": 1.99}, "Cu": {"Vzz_1e21_V_per_m2": 0.83, "asymmetry": 0.2, "isotope": "63Cu", "quadrupole_coupling_size_MHz": 4.41, "highest_NQR_line_MHz": 2.22}, "Au1": {"Vzz_1e21_V_per_m2": -6.66, "asymmetry": 0.24, "Vzz_axis": "towards a neighbouring Au", "isotope": "197Au", "quadrupole_coupling_size_MHz": 88.0, "highest_NQR_line_MHz": 44.5}, "Au2": {"Vzz_1e21_V_per_m2": 3.83, "asymmetry": 0.36, "Vzz_axis": "at 53° to its shortest bond (to Cu)", "isotope": "197Au", "quadrupole_coupling_size_MHz": 50.7, "highest_NQR_line_MHz": 25.9}, "Au3": {"Vzz_1e21_V_per_m2": 3.06, "asymmetry": 0.54, "Vzz_axis": "towards a neighbouring Au", "isotope": "197Au", "quadrupole_coupling_size_MHz": 40.5, "highest_NQR_line_MHz": 21.2}}}, "ground_state": {"method": "r²SCAN", "program": "our DFT code", "energy_above_hull_meV_per_atom": 7, "magnetic_order": "none"}, "notes_on_the_results": {"notes": ["By Löwdin's projections in our DFT code, Au1's d orbitals hold 9.76 electrons, and dxy + dx²−y² − (dxz + dyz)/2 − dz² is 0.00, with z along the axis of Vzz; Au2's d orbitals hold 9.77 electrons, and dxy + dx²−y² − (dxz + dyz)/2 − dz² is −0.01, with z along the axis of Vzz; Au3's d orbitals hold 9.76 electrons, and dxy + dx²−y² − (dxz + dyz)/2 − dz² is 0.00, with z along the axis of Vzz. These counts move charge from anions to cations, so they compare only between sites with like neighbours, and to about 0.03 electron. A positive imbalance makes Vzz more positive, but uneven p orbitals, which aren't counted, often outweigh it.", "The gradient at Pd is what is left of large parts that cancel. In our repeats of gradients over 0.3 × 10²¹ V/m² that passed our other checks, our DFT code's and VASP's sizes differed by over a quarter at 3 of 36 sites of Pd.", "The gradient at Au1, Au2 and Au3 is less sure than the known error says. Those of linear gold(I) were 11 to 38% too small, and those of square-planar gold(III) up to 1.9 mm/s off, most of all where the measured one is near zero.", "At Pd and Cu, a coarser mesh of k-points may change the gradient by up to a quarter, or by 0.04 × 10²¹ V/m² where it is small.", "Where the asymmetry is near 1, Vzz's sign and axis say little."]}, "run_times": {"this_property": ["Our DFT code, r²SCAN single point with electric field gradients (9 atoms, 2,880 k-points): 44 s on 16 vCPUs (Intel Xeon).", "Our DFT code, r²SCAN single point with electric field gradients on a coarser k-mesh as a check (9 atoms, 1,512 k-points): 41 s on 16 vCPUs (Intel Xeon).", "Our DFT code, r²SCAN single point (9 atoms, 675 k-points): 11 s on 16 vCPUs (AMD EPYC).", "Together these used 26 vCPU-minutes."]}}